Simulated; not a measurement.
{"formula": "MnPaTiO6", "space_group": "C2/c", "property": "orbital make-up of the electronic states", "method": {"name": "r²SCAN+U (U = 1.7 eV on Mn and 1.4 eV on Ti), with Löwdin's projections of the states", "program": "our DFT code", "known_error": "In our tests on eleven compounds of Cr to Ni, VASP's U, which acts on other orbitals than our DFT code's, gave the d states 1 to 9 points more of the valence edge, in one made the lowest empty state another band's, and moved the d states' centre up by up to 0.4 eV and the anion's p down by up to 0.6 in the five where those were compared, while another choice of orbitals often changes a share by 10 to 60% of itself."}, "notes": ["Our DFT code projects the states on free atoms' orbitals, made orthogonal by Löwdin's method, and our own script averages over energy, so counts and shares are approximate.", "A shell's centre is the mean energy of the middle 80% of its filled states, over all its element's atoms, and its marks are the means around their 10% and 90% points. Its count includes its share of the bonds, so a formally empty shell has one too.", "What a shell has below the lowest energy that is counted, as in the 2s bands of N, O and F, is left out, so its count can be short.", "Energies are from the valence-band top, and states are counted down to −12 eV. A shell may have gaps between its marks, so its centre is a mean and needn't be a level. Weight in a distant band can pull a mark far out, and the centre too.", "The U lowers the filled states of the shell that it acts on and raises the empty ones, so these figures depend on its size.", "In reality the 5f states of Pa are much changed by spin–orbit coupling and by correlation, which are left out, so their figures are only a rough guide.", "The shares of the highest filled and the lowest empty state are means over any states that are degenerate with them. Those within 0.3 eV can differ, since a flatter band nearby can outweigh that state.", "The rest of the states lies in shells that aren't named, such as most elements' outer s, or in no orbital, as between the atoms. Most metals' empty p shells aren't projected on, so their neighbours' counts and shares take in part of that weight.", "The d shell of Pa is wide enough to take in part of the neighbours' states, so its weight in the filled states can be too high.", "The remaining notes are on the crystal's structure and ground state.", "Few compounds of Pa have been made, so a missing competing phase is likelier than usual.", "In our tests on oxides, the gap in r²SCAN with a U missed measured ones by 0.5 eV on average, and was about as often too wide as too narrow.", "r²SCAN+U can choose the wrong magnetic order, or give one to a crystal that really has none.", "With a U, an order of the d orbitals can distort a crystal far more than it really does."], "caution": "The crystal's structure or ground state is in some doubt; see the notes after the results.", "values": {"filled_shells": {"Mn 3d": {"electrons_per_atom": 4.9, "centre_eV": -3.55, "lower_mark_eV": -5.0, "upper_mark_eV": -1.2}, "Pa 6d": {"electrons_per_atom": 1.5, "centre_eV": -3.61, "lower_mark_eV": -5.0, "upper_mark_eV": -1.4}, "Pa 5f": {"electrons_per_atom": 1.5, "centre_eV": -1.97, "lower_mark_eV": -3.9, "upper_mark_eV": -0.7}, "Ti 3d": {"electrons_per_atom": 1.9, "centre_eV": -3.15, "lower_mark_eV": -4.6, "upper_mark_eV": -1.2}, "O 2p": {"electrons_per_atom": 4.8, "centre_eV": -2.51, "lower_mark_eV": -4.6, "upper_mark_eV": -0.7}}, "shares_within_0.3_eV_of_the_valence_band_top_percent": {"O 2p": 86, "Mn 3d": 6, "Pa 5f": 3, "Ti 3d": 1, "Pa 6d": 1, "the rest": 3}, "shares_within_0.3_eV_of_the_conduction_band_bottom_percent": {"Mn 3d": 45, "O 2p": 26, "Ti 3d": 12, "Pa 5f": 7, "Pa 6d": 3, "the rest": 7}, "shares_of_the_highest_filled_state_percent": {"O 2p": 84, "Mn 3d": 9, "Pa 5f": 2, "Pa 6d": 1, "Ti 3d": 1, "the rest": 3}, "shares_of_the_lowest_empty_state_percent": {"Mn 3d": 43, "O 2p": 22, "Ti 3d": 21, "Pa 6d": 6, "Pa 5f": 2, "the rest": 6}, "other_spins_edge_below_the_valence_band_top_eV": 0.0, "other_spins_edge_above_the_conduction_band_bottom_eV": 1.5, "top_and_bottom_have_opposite_spins": false}, "structure": {"cell": {"a": 5.649, "b": 8.977, "c": 8.683, "beta": 95.99}, "sites": [["Mn", "4a", 0, 0, 0], ["Pa", "4e", 0, 0.3309, 0.25], ["Ti", "4e", 0, 0.6682, 0.25], ["O", "8f", 0.1269, 0.4806, 0.6339], ["O", "8f", 0.136, 0.1622, 0.6284], ["O", "8f", 0.1734, 0.1582, 0.1252]], "relaxed_in": "r²SCAN+U (U = 1.7 eV on Mn and 1.4 eV on Ti)", "starting_structure": "a calculated one from the Alexandria database"}, "ground_state": {"method": "r²SCAN+U", "program": "our DFT code", "energy_above_hull_meV_per_atom": 195, "magnetic_order": "ferromagnetic"}, "notes_on_the_results": {"notes": ["The remaining notes are on the crystal's structure and ground state.", "The crystal's relaxation began in space group P-31c with 18 atoms in the primitive cell, and didn't keep that symmetry.", "The electrons with a U may settle in several states, and this is the lowest that a search found in this cell."]}, "run_times": {"this_property": ["Our DFT code, r²SCAN+U single point with density of states (72 atoms, 3×3×3 k-mesh, 294-point k-mesh for the density of states, spin-polarised): 16 min on 16 vCPUs (Intel Xeon)."]}}